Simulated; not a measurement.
{"formula": "Pd6SnTe", "space_group": "P4/mmm", "property": "optical response and colour of a metal", "method": {"name": "r²SCAN", "program": "dft", "known_error": "In our tests on 21 metals, its reflectance near 633 nm missed the measured one by 4 percentage points in the median, but by 19 to 28 in copper, TiN and AuAl₂, and in an earlier test by 38 in VN."}, "notes": ["The spectrum is that of independent particles, without local fields or spin–orbit coupling. The free electrons' damping isn't calculated, but taken as 0.1 eV. The transitions between bands are smeared by 0.1 eV, and their lifetimes, which would smooth peaks and dips, are left out.", "A reflectance is a flat surface's at normal incidence, and the colour is that of its mirror reflection in daylight. They and ε are means over polarisations. The film is free-standing and has that mean ε, and the sunlight is AM1.5G. The sphere is far smaller than the wavelength, and a value for a range is a mean over photon energy.", "The lowest plasmon is taken as the first energy at which ε₁ rises through zero with an ε₂ under 2, or under 5 if that zero is sharp. The strongest peak of energy loss can lie far higher. Over 8 eV ε₁ often grazes zero, so the plasmon can be many eV wide, and another zero could have counted. Its energy hasn't been tested against measurement."], "structure": {"cell": {"a": 4.027, "c": 8.102}, "sites": [["Pd", "1a", 0, 0, 0], ["Pd", "1b", 0, 0, 0.5], ["Pd", "4i", 0, 0.5, 0.2428], ["Sn", "1c", 0.5, 0.5, 0], ["Te", "1d", 0.5, 0.5, 0.5]], "relaxed_in": "r²SCAN", "starting_structure": "a calculated one from the Alexandria database"}, "values": {"unscreened_plasma_energy_of_free_electrons_eV": 3.82, "least_unscreened_plasma_energy_over_polarisations_eV": 3.31, "polarisation_of_plasmon_and_onset": "across c", "lowest_plasmon_eV": 20.98, "interband_onset_eV": null, "reflectance_percent": {"450 nm": 62, "550 nm": 62, "633 nm": 63, "650 nm": 63}, "permittivity_at_633_nm": {"ε1": -6.5, "ε2": 30}, "interband_ε2": {"0.5 eV": 39, "0.75 eV": 38, "1 eV": 36, "1.25 eV": 35, "1.5 eV": 33, "2 eV": 28, "3 eV": 11, "5 eV": 6.6}, "plasmonic_quality_−ε1/ε2_at_633_nm": 0.22, "colour_CIELAB": {"L*": 83, "a*": 1, "b*": 1, "C*": 1}, "sunlight_absorbed_by_an_opaque_piece_percent": 38, "daylight_through_a_10_nm_film_percent": 18, "width_of_hyperbolic_range_eV": 0.0, "absorption_of_a_small_sphere_in_water_um2_per_um3": {"400 to 700 nm": 15, "700 to 1350 nm": 3.8}, "mean_interband_ε2_from_800_to_2500_nm": 36}, "ground_state": {"method": "r²SCAN", "program": "dft", "energy_above_hull_meV_per_atom": 65, "magnetic_order": "none"}, "notes_on_the_results": {"notes": ["The free electrons' plasma energy is 3.82 eV (4.1 across c and 3.3 along c). The plasmon is given for light polarised across c, where the crystal conducts best. That polarisation's ε₁ first rises through zero at 0.81 eV, but with an ε₂ of 44 that is too damped to count as a plasmon. The lowest zero that is sharp, or has little loss, is the plasmon at 20.98 eV.", "For light polarised across c, the ε₂ of the transitions between bands is already over 1 at 0.3 eV, the lowest energy that is looked at, so no onset is given. A clear window, in which it stays under 1 just above the plasmon, is looked for only where the plasmon lies under 5 eV.", "At 633 nm, depending on the polarisation, it reflects 60% across c and 69% along c, a contrast of 9 points.", "The absorption of a small sphere of it in water has no strong, clear peak between 0.5 and 5 eV, but rises to 67 μm² per μm³ by 5 eV. The sphere's plasmon needs ε₁ near −3.5 and a small ε₂.", "From 4.52 eV to 4.98 eV, ε₁ is negative for one polarisation and positive for another, and that is the widest of several such stretches. But to count as hyperbolic it has to be larger in size than ε₂ in both, and no such range is 0.05 eV wide. Within that stretch it comes nearest at 4.84 eV, where ε is −0.56 + 6.6i across c and 0.40 + 6.7i along c."]}, "run_times": {"this_property": ["r²SCAN single point with independent-particle optics (8 atoms, 486 k-points, 140 bands, k·p interpolation between the k-points): 1.9 min on 4 vCPUs (AMD EPYC)."]}}